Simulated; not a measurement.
{"formula": "Li2AgPb", "space_group": "F-43m", "property": "electron–phonon coupling and superconductivity", "method": {"name": "Harmonic phonons and their coupling to the electrons by linear response in PBEsol, with spin–orbit coupling, and then the isotropic Eliashberg equations, with an assumed μ* of 0.13, the conventional value (arXiv:cond-mat/9604124), which we take at the phonons' root mean square energy", "program": "dft", "known_error": "In our tests on 11 heavy superconductors it gave 0.4 to 3.4 times the measured transition temperatures, and typically 0.8 times."}, "notes": ["The mesh of phonons stands for a supercell 14 Å wide. The electrons' smearing of 0.4 eV, with which the phonons were calculated, can hide a weak charge-density wave. For the sums over the Fermi surface, the phonons and their coupling were interpolated onto a much denser mesh.", "Our own script gets the gap at 0 K, which is Δ and not 2Δ, from the isotropic transition by Mitrović's fit, the coherence length from that gap, and the penetration depth from λ and the plasma energy, as means over directions for a crystal without defects.", "It's in PBEsol since we don't run r²SCAN's linear response with spin–orbit coupling."], "caution": "Some of these results are doubtful; see the notes after them.", "values": {"electron_phonon_coupling_lambda": 0.48, "lambda_by_the_element_that_moves": {"Li": 0.11, "Ag": 0.16, "Pb": 0.21}, "three_lowest_branches_share_of_lambda_percent": 61, "most_strongly_coupled_share_of_the_zone_that_gives_half_of_lambda_percent": 39, "superconducting_temperature_K": 0.44, "superconducting_temperature_at_other_mu_star_K": {"0.10": 0.78, "0.16": 0.22}, "superconducting_temperature_anisotropic_K": 0.45, "superconducting_temperature_by_mcmillans_formula_K": 0.58, "superconducting_temperature_by_allen_and_dynes_formula_K": 0.59, "superconducting_gap_meV": 0.067, "london_penetration_depth_nm": 42, "coherence_length_nm": 1900, "sommerfeld_coefficient_with_phonon_enhancement_mJ_per_K2_per_mol_of_formula_units": 3.8, "states_of_both_spins_at_fermi_level_per_eV_per_atom": 0.27, "plasma_energy_eV": 5.7, "root_mean_square_fermi_speed_1e6_m_per_s": 0.91, "coupling_weighted_logarithmic_mean_phonon_energy_meV": 8.2, "coupling_weighted_root_mean_square_phonon_energy_meV": 17, "lambda_times_mean_square_phonon_energy_meV2": 140, "phonon_energy_below_which_half_of_lambda_lies_meV": 5.9, "highest_phonon_energy_meV": 41}, "structure": {"cell": {"a": 6.69}, "sites": [["Li", "4a", 0, 0, 0], ["Li", "4c", 0.25, 0.25, 0.25], ["Ag", "4b", 0.5, 0.5, 0.5], ["Pb", "4d", 0.75, 0.75, 0.75]], "relaxed_in": "r²SCAN", "starting_structure": "a measured one from the Crystallography Open Database"}, "ground_state": {"method": "r²SCAN", "program": "dft", "energy_above_hull_meV_per_atom": 0, "magnetic_order": "none"}, "notes_on_the_results": {"notes": ["The values aren't for the structure given, but for the one to which it relaxes again in PBEsol without spin–orbit coupling, where its volume is 2.5% smaller.", "The anisotropic transition temperature is from equations that let the gap vary over the Fermi surface, and follow the density of states away from the Fermi level. At a quarter of that temperature, the middle 90% of the states at the Fermi level have gaps of 0.059 to 0.074 meV, a spread of 23% of their mean. With a transition under 1 K, that spread is unsure, and isn't among the values.", "With an eighth of the points on the mesh for the Fermi surface, λ comes out within 1%, and the transition within 0.1 K. The full mesh's density of states is within 3% of the converged one. The phonons' own mesh wasn't refined. The phonons were calculated directly at none of the wavevectors that would double the primitive cell, so an instability there could be missed.", "The remaining notes are on the crystal's structure and ground state.", "Learned potentials relaxed some other structures of this formula and put them higher, and DFT didn't calculate them, so one may still be lower."]}, "run_times": {"this_property": ["PBEsol single point (4 atoms, 5×5×5 k-mesh): 3 s on 4 vCPUs (Intel Xeon).", "PBEsol relaxation, 2 runs (4 atoms): 5 s (8×8×8 k-mesh, 5 steps) and 8 s (14×14×14 k-mesh, 4 steps) on 4 vCPUs (Intel Xeon).", "PBEsol+SOC DFPT electron–phonon coupling with its ground state, Boltzmann resistivity and Eliashberg equations (4 atoms, 9×9×9 k-mesh, 3×3×3 q-mesh, 26×26×26 fine k- and q-mesh): 8.9 min on 60 vCPUs (Intel Xeon).", "Together these used 9.0 vCPU-hours."]}}